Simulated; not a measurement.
{"property": "hyperfine couplings of a paramagnetic defect, as ESR and ENDOR would see them", "host": "zinc-blende InP", "formula": "InP", "defect": "a vacancy of P next to an interstitial H", "symbol": "v_P–H_i", "charge": 1, "spin_S": "1/2", "method": "Every coupling is calculated by DFT, and not measured, in the plane-wave PAW program VASP 6.6.1 (a patched build), with the tensors as in Szász, Hornos, Marsman and Gali (Phys. Rev. B 88, 075202). Each is under its method's name: the screened hybrid HSE06; DD-PBE0, an unscreened hybrid with a share of 1/ε∞ = 0.103 of exact exchange (with ε∞ from r²SCAN in our DFT code); the meta-GGA r²SCAN; or the GGA PBEsol. With less exact exchange a trapped carrier tends to spread further. The cell has 216 sites, on r²SCAN's lattice from our DFT code, with one mean-value k-point, a cutoff of 400 eV and the PAW files H, In and P_GW. The starting structure and the spin came from an earlier search over sites, shapes and spins, in r²SCAN and HSE06 in our DFT code. HSE06 relaxed it at that spin, aiming at forces under 0.05 eV/Å. Each method was then made self-consistent at that one structure and spin, from HSE06's orbitals. To show the one k-point's error, which is probably smaller in the hybrids, PBEsol was also run on a 2×2×2 Monkhorst–Pack mesh. It leaves out the frozen core's polarisation at In and P. No quadrupole coupling is given for In, as the field gradient there depends too much on the PAW file or on spin–orbit coupling. The calculation is scalar-relativistic, with no spin–orbit coupling, and so has no g shift and no orbital term. It has no vibrations either. Nuclear spins, moments and abundances are from EasySpin's table, after Stone (IAEA INDC(NDS)-0658 and 0650).", "lab_check": "For nuclei other than transition-metal guests' own, the method passed its check against 73 measured couplings of 45 centres: HSE06's median error in a coupling's size was 7%, with 65 within 30%. DD-PBE0's was 7%, r²SCAN's 10% and PBEsol's 19%. HSE06's median error in 16 measured quadrupole couplings' sizes was 8%, and 58 of 71 centres had the point group of their source's model. Signs weren't checked, and many of the measured values were read from abstracts or from others' tables. Another 8 measured centres have no finished calculation.", "known_error": "In tests in HSE06 on a few centres, the largest coupling of the atom with the most spin changed by up to 7% in a cell twice as large (5 centres, in SiC, AlN, Si₃N₄ and HfO₂), by up to 3% with a higher cutoff and finer grids (9 centres), and by under 1% when relaxed further (10). In the first two of those tests, weaker couplings changed by up to 11% and 6%. All of those were at the Γ point. For five more centres in smaller cells of InGaZnO₄, In₂O₃ and ZnO, three of them at a mean-value point, the higher cutoff and finer grids changed none by over 4%. In narrower gaps the spin reaches further, and the errors are larger: for Se⁺ in Si, in PBEsol, 512 sites on a mesh changed the nearest Si's coupling by about 20%, and a weaker one by over a factor of two. Each PAW file was tested on a few small radicals or free ions, against all-electron X2C in PySCF in the same functional, with the coupling's operator by our own code. Each isotope below has VASP's error in a for the worst test with s-like spin, and for the worst with pure p or d spin, whose a comes from polarisation alone, where there was such a test. Those errors are percentages of the all-electron HSE06 value, and a positive one lies on the side away from zero. With p or d spin, much of r²SCAN's and PBEsol's difference from HSE06 in a is this error in the core's treatment, so b and the atoms' spins compare the functionals more fairly. The field gradients weren't tested in that way. Quadrupole couplings of B, Zn, Ga, Ge and In may be somewhat off. Searching 61 defects again, with three times the random moves, found a lower state at 7 of their 183 stable charges (4%).", "definitions": "Couplings are for H = S·A·I, with the state's whole spin S, and include the sign of the isotope's magnetic moment. The isotropic part a is the contact term. The axial part b is half of the dipolar principal value of largest size, so an axial tensor has a + 2b along its axis and a − b across it. At g = 2, 28.0 MHz splits a line by 1 mT. Vzz is the electric field gradient's principal value of largest size, and η is |Vxx − Vyy|/|Vzz|. In the methods other than HSE06, b and Vzz are from the principal values whose axes lie nearest to HSE06's. An atom's spin is the net spin, in electrons, of all the space that is nearer to it than to any other atom, so a vacancy's is shared among its neighbours. The parts by angular momentum are those within its PAW sphere, which misses much of a diffuse orbital and can take in some of a neighbour's. Places are in Å from the defect's middle. They and the axes are in the Cartesian frame of the primitive cell below. A small v is a vacancy.", "notes": ["In the search this charge was never the lowest, at any Fermi level in the gap, so it would be seen only out of equilibrium, as after light or irradiation."], "structure_in_HSE06": {"in_words": "One H lies between the sites, with 2 In at 2.03 Å. A 4-fold site of P is empty, 1.14 Å from the H.", "atoms_as_element_x_y_z_spin": ["H -0.57 0.01 -0.01 0.09", "In -1.06 1.38 1.40 0.01", "In -1.06 -1.41 -1.38 0.01", "In 2.09 -1.41 1.41 0.41", "In 2.32 1.65 -1.65 0.07", "P -2.42 2.96 -0.03 0.01", "P -2.43 0.03 -2.96 0.01", "P -2.41 -0.06 2.98 0.00", "P -2.41 -2.98 0.06 0.00"]}, "spin_on_all_atoms_by_element": {"HSE06": {"H": 0.1, "In": 0.58, "P": 0.32}, "DD-PBE0": {"H": 0.09, "In": 0.56, "P": 0.34}, "r²SCAN": {"H": 0.09, "In": 0.56, "P": 0.35}, "PBEsol": {"H": 0.09, "In": 0.55, "P": 0.36}, "PBEsol on the mesh": {"H": 0.09, "In": 0.55, "P": 0.36}}, "isotopes": {"¹H": {"I": "1/2", "γ/2π_MHz/T": 42.577, "natural_abundance_percent": 99.9885, "tests_on_radicals": {"with s-like spin": {"all_electron_a_in_HSE06_MHz": 1440, "VASP's_error_percent": {"HSE06": 0, "r²SCAN": 1, "PBEsol": 0}}}}, "¹¹⁵In": {"I": "9/2", "γ/2π_MHz/T": 9.386, "Q_barn": 0.77, "natural_abundance_percent": 95.71, "tests_on_radicals": {"with s-like spin": {"all_electron_a_in_HSE06_MHz": 3007, "VASP's_error_percent": {"HSE06": -1, "r²SCAN": 1, "PBEsol": 4}}, "with pure p spin": {"all_electron_a_in_HSE06_MHz": -489, "VASP's_error_percent": {"HSE06": 8, "r²SCAN": 53, "PBEsol": 2}}, "VASP's_error_in_b_in_HSE06_percent": 2}}, "³¹P": {"I": "1/2", "γ/2π_MHz/T": 17.251, "natural_abundance_percent": 100.0, "tests_on_radicals": {"with s-like spin": {"all_electron_a_in_HSE06_MHz": 1159, "VASP's_error_percent": {"HSE06": 2, "r²SCAN": -4, "PBEsol": 3}}, "with pure p spin": {"all_electron_a_in_HSE06_MHz": 131, "VASP's_error_percent": {"HSE06": 14, "r²SCAN": -21, "PBEsol": 31}}, "VASP's_error_in_b_in_HSE06_percent": -1}}}, "about_the_shells": "No symmetry was imposed on the runs. The approximate point group has those of the crystal's operations that keep the nearby atoms within 0.07 Å (0.2 Å in a flexible network, if its bonds match), and the main spins and their couplings within 15%, in HSE06 or on a mesh if one was run. Spins and tensors are averaged over it, since the supercell and its k-point often have less symmetry than the defect. Where they split like nuclei by more than that, the group found is too low. A shell is the nuclei of one element that lie about as far from the defect's middle and whose principal values match within about 5% of the largest, by symmetry or by chance. Its values are their mean, and its place, neighbours and axis are those of one of them. Only the defect's own atoms, those with the most spin and the most strongly coupled are given, and none that lies nearly as close to the defect's image in the next cell. The values are for one frozen structure, whose spin can be gathered on fewer atoms than ESR finds. A real centre that hops or tunnels between like distortions shows their average, and one on another of the host's sites may differ.", "approximate_point_group": "Cs", "shells": [{"nucleus": "¹H", "count": 1, "role": "the defect's own", "place_Å": "-0.57 0.01 -0.01", "from_the_nearest_atom_with_the_most_spin_Å": 3.34, "neighbours": "2 In at 2.03 Å", "spin_on_each_atom": {"HSE06": 0.095, "DD-PBE0": 0.09, "r²SCAN": 0.09, "PBEsol": 0.085, "PBEsol on the mesh": 0.086}, "spin_in_its_sphere_in_HSE06": {"s": 0.012}, "isotropic_a_MHz": {"HSE06": 47.4, "DD-PBE0": 45.2, "r²SCAN": 57.2, "PBEsol": 40.6, "PBEsol on the mesh": 44.0}, "axial_b_MHz": {"HSE06": 2.59, "DD-PBE0": 2.39, "r²SCAN": 2.43, "PBEsol": 2.18, "PBEsol on the mesh": 2.05}, "principal_values_in_HSE06_MHz": [52.6, 45.1, 44.6], "axis_of_b_in_HSE06": "0.92 -0.27 0.27"}, {"nucleus": "¹¹⁵In", "count": 1, "role": "the one with the most spin in HSE06", "place_Å": "2.09 -1.41 1.41", "neighbours": "3 P at 2.56 to 2.60 Å", "spin_on_each_atom": {"HSE06": 0.411, "DD-PBE0": 0.381, "r²SCAN": 0.399, "PBEsol": 0.348, "PBEsol on the mesh": 0.337}, "spin_in_its_sphere_in_HSE06": {"s": 0.108, "p": 0.208, "d": 0.001}, "isotropic_a_MHz": {"HSE06": 2667, "DD-PBE0": 2490, "r²SCAN": 2662, "PBEsol": 2290, "PBEsol on the mesh": 2161}, "axial_b_MHz": {"HSE06": 120, "DD-PBE0": 112, "r²SCAN": 122, "PBEsol": 101, "PBEsol on the mesh": 99.0}, "principal_values_in_HSE06_MHz": [2907, 2549, 2545], "axis_of_b_in_HSE06": "0.55 -0.59 0.59"}, {"nucleus": "³¹P", "count": 2, "place_Å": "3.56 -0.02 2.98", "from_the_nearest_atom_with_the_most_spin_Å": 2.56, "neighbours": "4 In at 2.54 to 2.56 Å", "spin_on_each_atom": {"HSE06": 0.075, "DD-PBE0": 0.075, "r²SCAN": 0.077, "PBEsol": 0.072, "PBEsol on the mesh": 0.071}, "spin_in_its_sphere_in_HSE06": {"s": 0.006, "p": 0.034, "d": 0.002}, "isotropic_a_MHz": {"HSE06": 126, "DD-PBE0": 118, "r²SCAN": 133, "PBEsol": 113, "PBEsol on the mesh": 106}, "axial_b_MHz": {"HSE06": 22.6, "DD-PBE0": 22.7, "r²SCAN": 23.0, "PBEsol": 21.3, "PBEsol on the mesh": 21.3}, "principal_values_in_HSE06_MHz": [171, 105, 102], "axis_of_b_in_HSE06": "0.66 0.36 0.66"}, {"nucleus": "¹¹⁵In", "count": 2, "place_Å": "5.02 -4.46 1.51", "from_the_nearest_atom_with_the_most_spin_Å": 4.23, "neighbours": "4 P at 2.55 to 2.56 Å", "spin_on_each_atom": {"HSE06": 0.019, "DD-PBE0": 0.019, "r²SCAN": 0.018, "PBEsol": 0.019, "PBEsol on the mesh": 0.018}, "spin_in_its_sphere_in_HSE06": {"s": 0.006, "p": 0.011, "d": 0.004}, "isotropic_a_MHz": {"HSE06": 136, "DD-PBE0": 143, "r²SCAN": 139, "PBEsol": 153, "PBEsol on the mesh": 135}, "axial_b_MHz": {"HSE06": 7.84, "DD-PBE0": 7.58, "r²SCAN": 7.97, "PBEsol": 7.05, "PBEsol on the mesh": 7.13}, "principal_values_in_HSE06_MHz": [152, 130, 127], "axis_of_b_in_HSE06": "0.43 -0.43 0.80"}, {"nucleus": "¹¹⁵In", "count": 1, "place_Å": "2.05 -4.43 4.43", "from_the_nearest_atom_with_the_most_spin_Å": 4.26, "neighbours": "4 P at 2.56 to 2.57 Å", "spin_on_each_atom": {"HSE06": 0.015, "DD-PBE0": 0.015, "r²SCAN": 0.014, "PBEsol": 0.015, "PBEsol on the mesh": 0.015}, "spin_in_its_sphere_in_HSE06": {"s": 0.005, "p": 0.008, "d": 0.003}, "isotropic_a_MHz": {"HSE06": 116, "DD-PBE0": 122, "r²SCAN": 120, "PBEsol": 131, "PBEsol on the mesh": 114}, "axial_b_MHz": {"HSE06": 5.98, "DD-PBE0": 5.79, "r²SCAN": 6.19, "PBEsol": 5.44, "PBEsol on the mesh": 5.28}, "principal_values_in_HSE06_MHz": [128, 111, 109], "axis_of_b_in_HSE06": "0.78 -0.44 0.44"}, {"nucleus": "³¹P", "count": 1, "place_Å": "0.60 -2.92 2.92", "from_the_nearest_atom_with_the_most_spin_Å": 2.6, "neighbours": "4 In at 2.55 to 2.60 Å", "spin_on_each_atom": {"HSE06": 0.047, "DD-PBE0": 0.048, "r²SCAN": 0.048, "PBEsol": 0.046, "PBEsol on the mesh": 0.043}, "spin_in_its_sphere_in_HSE06": {"s": 0.005, "p": 0.019, "d": 0.001}, "isotropic_a_MHz": {"HSE06": 96.9, "DD-PBE0": 92.4, "r²SCAN": 102, "PBEsol": 90.3, "PBEsol on the mesh": 78.7}, "axial_b_MHz": {"HSE06": 13.2, "DD-PBE0": 13.4, "r²SCAN": 13.4, "PBEsol": 12.5, "PBEsol on the mesh": 11.8}, "principal_values_in_HSE06_MHz": [123, 84.7, 82.6], "axis_of_b_in_HSE06": "-0.32 -0.67 0.67"}, {"nucleus": "³¹P", "count": 2, "place_Å": "6.49 -0.01 5.93", "from_the_nearest_atom_with_the_most_spin_Å": 6.46, "neighbours": "4 In at 2.55 to 2.56 Å", "spin_on_each_atom": {"HSE06": 0.015, "DD-PBE0": 0.017, "r²SCAN": 0.017, "PBEsol": 0.018, "PBEsol on the mesh": 0.018}, "spin_in_its_sphere_in_HSE06": {"s": 0.002, "p": 0.007}, "isotropic_a_MHz": {"HSE06": 40.8, "DD-PBE0": 43.2, "r²SCAN": 45.4, "PBEsol": 49.9, "PBEsol on the mesh": 43.3}, "axial_b_MHz": {"HSE06": 4.76, "DD-PBE0": 5.04, "r²SCAN": 5.19, "PBEsol": 5.15, "PBEsol on the mesh": 5.48}, "principal_values_in_HSE06_MHz": [50.3, 36.2, 35.7], "axis_of_b_in_HSE06": "0.63 0.43 0.65"}, {"nucleus": "³¹P", "count": 1, "place_Å": "0.58 -5.91 5.91", "from_the_nearest_atom_with_the_most_spin_Å": 6.54, "neighbours": "4 In at 2.56 Å", "spin_on_each_atom": {"HSE06": 0.013, "DD-PBE0": 0.014, "r²SCAN": 0.014, "PBEsol": 0.015, "PBEsol on the mesh": 0.014}, "spin_in_its_sphere_in_HSE06": {"s": 0.001, "p": 0.006}, "isotropic_a_MHz": {"HSE06": 28.7, "DD-PBE0": 30.0, "r²SCAN": 32.3, "PBEsol": 34.8, "PBEsol on the mesh": 30.0}, "axial_b_MHz": {"HSE06": 4.11, "DD-PBE0": 4.41, "r²SCAN": 4.48, "PBEsol": 4.59, "PBEsol on the mesh": 4.25}, "principal_values_in_HSE06_MHz": [36.9, 24.7, 24.4], "axis_of_b_in_HSE06": "-0.42 -0.64 0.64"}], "agreement_between_methods": {"about": "Each is against HSE06. The overlap is 1 − Σ|s − s′|/Σ(|s| + |s′|) over all atoms, and is 1 where their spins are the same. The counts and the mean are over the shells above that have a principal value of 5 MHz or more in HSE06, and the mean is of the changes' sizes, in the principal value whose axis lies nearest to that of HSE06's largest.", "DD-PBE0": {"overlap_of_the_atoms'_spins": 0.96, "shells_with_the_same_sign_of_a": "8 of 8", "same_strongest_shell": true, "mean_change_in_the_largest_principal_value_percent": 5}, "r²SCAN": {"overlap_of_the_atoms'_spins": 0.97, "shells_with_the_same_sign_of_a": "8 of 8", "same_strongest_shell": true, "mean_change_in_the_largest_principal_value_percent": 7}, "PBEsol": {"overlap_of_the_atoms'_spins": 0.92, "shells_with_the_same_sign_of_a": "8 of 8", "same_strongest_shell": true, "mean_change_in_the_largest_principal_value_percent": 13}}, "host_crystal": {"space_group": "F-43m", "primitive_cell_Å": ["2.9534 -2.9534 0.0000", "-2.9534 0.0000 -2.9533", "2.9534 2.9534 0.0000"], "supercell_matrix": [[-3, -6, -3], [-3, 0, 3], [-3, 0, -3]], "nearest_image_Å": 17.7}, "run_times": ["a rough start in PBEsol or PBEsol+U, an HSE06 relaxation, and the couplings in HSE06 and then in the three other methods, and in PBEsol on a mesh, in VASP (216 atoms): 11,925 s on 32 vCPUs (AMD EPYC)."]}